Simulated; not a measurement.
{"formula": "NaNi(CO3)2", "space_group": "R-3", "property": "magnetic ground state among collinear orders", "method": {"name": "r²SCAN+U (U = 2.4 eV on Ni)", "program": "dft", "known_error": "On oxides and halides with a U in our tests, it told rightly whether a magnet has a net moment or is an antiferromagnet in 158 of 184, missed measured ordered moments by 0.3 μB on average, and gave an order to 10 of 11 that really have none. Its competing phases and elements may have used any of our builds. Put on one zero, their energies agreed within 0.13 meV per atom in nine of ten, but about one magnetic run in fifty ended in another state."}, "notes": ["The moments are spins alone, and a site's is that within a sphere whose radius is about 0.4 of its atom's shortest bond.", "The polarisation is averaged over about 0.1 eV."], "caution": "Some of these results are doubtful; see the notes after them.", "structure": {"cell": {"a": 4.698, "c": 16.136}, "sites": [["Na", "3a", 0, 0, 0], ["Ni", "3b", 0, 0, 0.5], ["C", "6c", 0, 0, 0.2379], ["O", "18f", 0.0247, 0.2835, 0.2391]], "relaxed_in": "r²SCAN+U (U = 2.4 eV on Ni)", "starting_structure": "a calculated one from the Alexandria database"}, "values": {"magnetic_order": "ferromagnetic", "kind_of_order_is_decided_in_this_method": false, "net_moment_μB_per_formula_unit": 1.0, "magnetisation_T": 0.11, "site_moments_μB": {"Ni": 1.54, "O": -0.06}, "spin_polarisation_at_fermi_level_percent": 100, "whole_band_gap_of_the_insulating_spin_eV": 4.16, "list_of_orders": [{"order": "parallel spins", "energy_meV_per_magnetic_atom": 0}, {"order": "spins opposed in none of the Ni–Ni pairs at 4.70 Å and all at 6.02 Å", "energy_meV_per_magnetic_atom": 0.1}, {"order": "spins opposed in 1/3 of the Ni–Ni pairs at 4.70 Å and 5/6 at 6.02 Å", "energy_meV_per_magnetic_atom": 31}, {"order": "spins opposed in 2/3 of the Ni–Ni pairs at 4.70 Å and 2/3 at 6.02 Å", "energy_meV_per_magnetic_atom": 90}]}, "ground_state": {"method": "r²SCAN+U", "program": "dft", "energy_above_hull_meV_per_atom": 36}, "notes_on_the_results": {"notes": ["By their coarse meshes of k-points, the list's energies can be several meV off.", "The magnetic order is undecided, since the lowest states are too close to rank with confidence. One of them has opposed spins and no net moment, and the values are for another.", "This is the lowest state found from six collinear starts. The list's distances and energies, per Ni, are from rougher runs with fewer k-points, on the structure relaxed from parallel spins. With the full k-points, and relaxed only where that promised a gain, the best other state lies 0.1 meV per Ni higher. The list leaves out further states, from +90 up.", "The electrons with a U may settle in several states, and this is the lowest that a search found in this cell. A run that starts from free atoms' orbitals, with high parallel spins, ends instead in another metallic state. That lies 31 meV per atom above the lowest state that a search of the orbitals finds, with both on a starting guess that a learned potential had relaxed and DFT hadn't.", "It is a half-metal, with its gap in the minority spin.", "The crystal comes out as a metal with its U, which suits insulators: a U favours moments, and an order of charges or orbitals that would open a gap can be missed."]}}